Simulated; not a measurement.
{"series": "HfO2 with n Zr on cation sites, in a cell of 32 formula units, with the dopants filling adjacent cation planes in turn, normal to the polar phase's c axis, stress-free", "what_changes": "the number n", "about": "These values are gathered from the members' own records, and the series may have further members that aren't given here. A pair of members is compared in the methods that have both. The methods disagree on it if two put it in opposite orders, each by more than any stated margin, and it's otherwise too close to tell if one is within that margin. Signs are counted likewise. A percentage is null where the mean size is within the margin. Agreement between methods doesn't show that they're right.", "quantities": [{"quantity": "the monoclinic (P2₁/c) phase's energy over the polar phase's, in meV per formula unit", "methods_and_checks": ["DFT, from structures that the learned potential PET-MAD proposed. Each semilocal functional has its own relaxations, and any other method is a single point on those of r²SCAN+rVV10. The nearest checks against measurements follow, for r²SCAN+rVV10. The tetragonal phase's energy over the monoclinic's at 0 K, against the heats of that change in hot HfO2 and ZrO2: 28% too high on 2 values (mark 30%); the change is 98% off. This missed our marks. Whether the dopants with which one lab found a high remanent polarisation (Y, La, Sr, Ba, Nd, Sm and Er) favour polar over monoclinic HfO2, at 6.25%, more than those with a low one (Al, Ga, In, Mg, Co and Ni): 42 of 42 pairs go the right way. This met our marks. The order within either group wasn't tested. Which way HfO2's phases move with more Y, Sr, Ba, Mg or Ce, against experiment: 5 of 6 go the right way. This met our marks. The wrong one is Mg's."], "members": [{"member": "n = 0 (Hf32O64)", "r²SCAN+rVV10": -44.2, "r²SCAN": -61.7, "PBEsol": -60.8, "LDA": -49.6, "HSE06": -69.3, "RPA@r²SCAN": -45.1}, {"member": "n = 8 (Hf24Zr8O64)", "r²SCAN+rVV10": -41.4, "r²SCAN": -58.6, "PBEsol": -58.4, "LDA": -46.7, "HSE06": -67.3}, {"member": "n = 16 (Hf16Zr16O64)", "r²SCAN+rVV10": -39.1, "r²SCAN": -55.9, "PBEsol": -56.6, "LDA": -44.4, "HSE06": -65.5}, {"member": "n = 24 (Zr24Hf8O64)", "r²SCAN+rVV10": -36.4, "r²SCAN": -52.9, "PBEsol": -54.4, "LDA": -41.7, "HSE06": -63.7}], "agreement": {"margin": 2.0, "all methods": {"on_each_member's_sign": {"agree": 4, "disagree": 0}, "on_each_pair's_order": {"agree": 3, "disagree": 0, "too_close_to_tell": 3}}, "r²SCAN against r²SCAN+rVV10": {"on_each_member's_sign": {"agree": 4, "disagree": 0}, "on_each_pair's_order": {"agree": 6, "disagree": 0}, "mean_difference": -17.0, "mean_absolute_difference_as_percent_of_the_mean_size": 42.2, "mean_absolute_difference_in_changes_between_members_as_percent_of_their_mean_size": 13.2}, "PBEsol against r²SCAN+rVV10": {"on_each_member's_sign": {"agree": 4, "disagree": 0}, "on_each_pair's_order": {"agree": 5, "disagree": 0, "too_close_to_tell": 1}, "mean_difference": -17.3, "mean_absolute_difference_as_percent_of_the_mean_size": 42.9, "mean_absolute_difference_in_changes_between_members_as_percent_of_their_mean_size": 18.3}, "LDA against r²SCAN+rVV10": {"on_each_member's_sign": {"agree": 4, "disagree": 0}, "on_each_pair's_order": {"agree": 6, "disagree": 0}, "mean_difference": -5.33, "mean_absolute_difference_as_percent_of_the_mean_size": 13.2, "mean_absolute_difference_in_changes_between_members_as_percent_of_their_mean_size": 1.2}, "HSE06 against r²SCAN+rVV10": {"on_each_member's_sign": {"agree": 4, "disagree": 0}, "on_each_pair's_order": {"agree": 3, "disagree": 0, "too_close_to_tell": 3}, "mean_difference": -26.2, "mean_absolute_difference_as_percent_of_the_mean_size": 65.0, "mean_absolute_difference_in_changes_between_members_as_percent_of_their_mean_size": 27.6}}}, {"quantity": "the tetragonal (P4₂/nmc) phase's energy over the polar phase's, in meV per formula unit", "methods_and_checks": ["DFT, from structures that the learned potential PET-MAD proposed. Each semilocal functional has its own relaxations, and any other method is a single point on those of r²SCAN+rVV10. The nearest checks against measurements follow, for r²SCAN+rVV10. The tetragonal phase's energy over the monoclinic's at 0 K, against the heats of that change in hot HfO2 and ZrO2: 28% too high on 2 values (mark 30%); the change is 98% off. This missed our marks. Whether the dopants with which one lab found a high remanent polarisation (Y, La, Sr, Ba, Nd, Sm and Er) favour polar over monoclinic HfO2, at 6.25%, more than those with a low one (Al, Ga, In, Mg, Co and Ni): 42 of 42 pairs go the right way. This met our marks. The order within either group wasn't tested. Which way HfO2's phases move with more Y, Sr, Ba, Mg or Ce, against experiment: 5 of 6 go the right way. This met our marks. The wrong one is Mg's."], "members": [{"member": "n = 0 (Hf32O64)", "r²SCAN+rVV10": 81.3, "r²SCAN": 82.7, "PBEsol": 75.3, "LDA": 68.3, "HSE06": 77.2, "RPA@r²SCAN": 74.4}, {"member": "n = 8 (Hf24Zr8O64)", "r²SCAN+rVV10": 67.8, "r²SCAN": 69.7, "PBEsol": 63.1, "LDA": 53.9, "HSE06": 66.1}, {"member": "n = 16 (Hf16Zr16O64)", "r²SCAN+rVV10": 53.9, "r²SCAN": 56.5, "PBEsol": 50.6, "LDA": 39.2, "HSE06": 54.5}, {"member": "n = 24 (Zr24Hf8O64)", "r²SCAN+rVV10": 40.5, "r²SCAN": 43.6, "PBEsol": 38.5, "LDA": 24.7, "HSE06": 43.3}], "agreement": {"margin": 2.0, "all methods": {"on_each_member's_sign": {"agree": 4, "disagree": 0}, "on_each_pair's_order": {"agree": 6, "disagree": 0}}, "r²SCAN against r²SCAN+rVV10": {"on_each_member's_sign": {"agree": 4, "disagree": 0}, "on_each_pair's_order": {"agree": 6, "disagree": 0}, "mean_difference": 2.25, "mean_absolute_difference_as_percent_of_the_mean_size": 3.7, "mean_absolute_difference_in_changes_between_members_as_percent_of_their_mean_size": 4.3}, "PBEsol against r²SCAN+rVV10": {"on_each_member's_sign": {"agree": 4, "disagree": 0}, "on_each_pair's_order": {"agree": 6, "disagree": 0}, "mean_difference": -4.0, "mean_absolute_difference_as_percent_of_the_mean_size": 6.6, "mean_absolute_difference_in_changes_between_members_as_percent_of_their_mean_size": 9.8}, "LDA against r²SCAN+rVV10": {"on_each_member's_sign": {"agree": 4, "disagree": 0}, "on_each_pair's_order": {"agree": 6, "disagree": 0}, "mean_difference": -14.3, "mean_absolute_difference_as_percent_of_the_mean_size": 23.6, "mean_absolute_difference_in_changes_between_members_as_percent_of_their_mean_size": 6.7}, "HSE06 against r²SCAN+rVV10": {"on_each_member's_sign": {"agree": 4, "disagree": 0}, "on_each_pair's_order": {"agree": 6, "disagree": 0}, "mean_difference": -0.6, "mean_absolute_difference_as_percent_of_the_mean_size": 3.8, "mean_absolute_difference_in_changes_between_members_as_percent_of_their_mean_size": 16.9}}}, {"quantity": "the polar phase's gap, in eV", "methods_and_checks": ["DFT, from structures that the learned potential PET-MAD proposed. Each semilocal functional has its own relaxations, and any other method is a single point on those of r²SCAN+rVV10. The gap counts a defect's level. The nearest checks against measurements follow. The HSE06 gap, against a film of Hf0.5Zr0.5O2: 6% too high on 1 value (mark 10%). This met our marks."], "members": [{"member": "n = 0 (Hf32O64)", "r²SCAN+rVV10": 4.98, "r²SCAN": 4.98, "PBEsol": 4.38, "LDA": 4.37, "HSE06": 6.14, "G₀W₀@r²SCAN": 6.47}, {"member": "n = 8 (Hf24Zr8O64)", "r²SCAN+rVV10": 4.59, "r²SCAN": 4.59, "PBEsol": 4.05, "LDA": 4.07, "HSE06": 5.73}, {"member": "n = 16 (Hf16Zr16O64)", "r²SCAN+rVV10": 4.5, "r²SCAN": 4.5, "PBEsol": 3.96, "LDA": 3.98, "HSE06": 5.63}, {"member": "n = 24 (Zr24Hf8O64)", "r²SCAN+rVV10": 4.45, "r²SCAN": 4.45, "PBEsol": 3.92, "LDA": 3.94, "HSE06": 5.58}], "agreement": {"margin": 0.03, "all methods": {"on_each_member's_sign": {"agree": 4, "disagree": 0}, "on_each_pair's_order": {"agree": 6, "disagree": 0}}, "r²SCAN against r²SCAN+rVV10": {"on_each_member's_sign": {"agree": 4, "disagree": 0}, "on_each_pair's_order": {"agree": 6, "disagree": 0}, "mean_difference": 0.0, "mean_absolute_difference_as_percent_of_the_mean_size": 0.0, "mean_absolute_difference_in_changes_between_members_as_percent_of_their_mean_size": 0.0}, "PBEsol against r²SCAN+rVV10": {"on_each_member's_sign": {"agree": 4, "disagree": 0}, "on_each_pair's_order": {"agree": 6, "disagree": 0}, "mean_difference": -0.553, "mean_absolute_difference_as_percent_of_the_mean_size": 11.9, "mean_absolute_difference_in_changes_between_members_as_percent_of_their_mean_size": 12.5}, "LDA against r²SCAN+rVV10": {"on_each_member's_sign": {"agree": 4, "disagree": 0}, "on_each_pair's_order": {"agree": 6, "disagree": 0}, "mean_difference": -0.54, "mean_absolute_difference_as_percent_of_the_mean_size": 11.7, "mean_absolute_difference_in_changes_between_members_as_percent_of_their_mean_size": 17.9}, "HSE06 against r²SCAN+rVV10": {"on_each_member's_sign": {"agree": 4, "disagree": 0}, "on_each_pair's_order": {"agree": 6, "disagree": 0}, "mean_difference": 1.14, "mean_absolute_difference_as_percent_of_the_mean_size": 24.6, "mean_absolute_difference_in_changes_between_members_as_percent_of_their_mean_size": 6.0}}}, {"quantity": "the barrier to uniform reversal by the tetragonal structure, in meV per formula unit", "methods_and_checks": ["DFT, from structures that the learned potential PET-MAD proposed. Each semilocal functional has its own relaxations, and any other method is a single point on those of r²SCAN+rVV10. A barrier is its top over the starting state, so it leaves out the larger climb from any lower structure on the way. Barriers have no measured values. The nearest checks against measurements follow, for r²SCAN+rVV10. The steepest slope of a uniform reversal's energy against its polarisation, on the route where it's least, against the coercive fields along c of (111) HfO2 films with Ce, Y or Zr: 7.7 times as large on 5 values (mark 50%). This missed our marks. Films switch by nuclei and moving walls."], "members": [{"member": "n = 0 (Hf32O64)", "r²SCAN+rVV10": 85.6, "r²SCAN": 84.6, "PBEsol": 79.8, "LDA": 78.9, "HSE06": 80.2, "RPA@r²SCAN": 83.9}, {"member": "n = 8 (Hf24Zr8O64)", "r²SCAN+rVV10": 73.4, "r²SCAN": 72.6, "PBEsol": 69.1, "LDA": 66.7, "HSE06": 70.1}, {"member": "n = 16 (Hf16Zr16O64)", "r²SCAN+rVV10": 61.3, "r²SCAN": 60.7, "PBEsol": 58.4, "LDA": 54.8, "HSE06": 59.5}, {"member": "n = 24 (Zr24Hf8O64)", "r²SCAN+rVV10": 51.1, "r²SCAN": 50.2, "PBEsol": 49.5, "LDA": 46.2, "HSE06": 50.0}], "agreement": {"margin": 2.0, "all methods": {"on_each_member's_sign": {"agree": 4, "disagree": 0}, "on_each_pair's_order": {"agree": 6, "disagree": 0}}, "r²SCAN against r²SCAN+rVV10": {"on_each_member's_sign": {"agree": 4, "disagree": 0}, "on_each_pair's_order": {"agree": 6, "disagree": 0}, "mean_difference": -0.825, "mean_absolute_difference_as_percent_of_the_mean_size": 1.2, "mean_absolute_difference_in_changes_between_members_as_percent_of_their_mean_size": 1.1}, "PBEsol against r²SCAN+rVV10": {"on_each_member's_sign": {"agree": 4, "disagree": 0}, "on_each_pair's_order": {"agree": 6, "disagree": 0}, "mean_difference": -3.65, "mean_absolute_difference_as_percent_of_the_mean_size": 5.4, "mean_absolute_difference_in_changes_between_members_as_percent_of_their_mean_size": 12.1}, "LDA against r²SCAN+rVV10": {"on_each_member's_sign": {"agree": 4, "disagree": 0}, "on_each_pair's_order": {"agree": 6, "disagree": 0}, "mean_difference": -6.2, "mean_absolute_difference_as_percent_of_the_mean_size": 9.1, "mean_absolute_difference_in_changes_between_members_as_percent_of_their_mean_size": 4.8}, "HSE06 against r²SCAN+rVV10": {"on_each_member's_sign": {"agree": 4, "disagree": 0}, "on_each_pair's_order": {"agree": 6, "disagree": 0}, "mean_difference": -2.9, "mean_absolute_difference_as_percent_of_the_mean_size": 4.3, "mean_absolute_difference_in_changes_between_members_as_percent_of_their_mean_size": 12.5}}}, {"quantity": "the barrier to uniform reversal across the cation planes, in meV per formula unit", "methods_and_checks": ["DFT, from structures that the learned potential PET-MAD proposed. Each semilocal functional has its own relaxations, and any other method is a single point on those of r²SCAN+rVV10. A barrier is its top over the starting state, so it leaves out the larger climb from any lower structure on the way. Barriers have no measured values. The nearest checks against measurements follow, for r²SCAN+rVV10. The steepest slope of a uniform reversal's energy against its polarisation, on the route where it's least, against the coercive fields along c of (111) HfO2 films with Ce, Y or Zr: 7.7 times as large on 5 values (mark 50%). This missed our marks. Films switch by nuclei and moving walls."], "members": [{"member": "n = 0 (Hf32O64)", "r²SCAN+rVV10": 167.7, "r²SCAN": 182.0, "PBEsol": 170.5, "LDA": 166.2, "HSE06": 200.1, "RPA@r²SCAN": 180.2}, {"member": "n = 8 (Hf24Zr8O64)", "r²SCAN+rVV10": 158.2, "r²SCAN": 172.2, "PBEsol": 161.6, "LDA": 157.4, "HSE06": 191.1}, {"member": "n = 16 (Hf16Zr16O64)", "r²SCAN+rVV10": 148.4, "r²SCAN": 162.2, "PBEsol": 152.6, "LDA": 148.4, "HSE06": 181.9}, {"member": "n = 24 (Zr24Hf8O64)", "r²SCAN+rVV10": 138.9, "r²SCAN": 152.4, "PBEsol": 143.8, "LDA": 139.7, "HSE06": 173.0}], "agreement": {"margin": 2.0, "all methods": {"on_each_member's_sign": {"agree": 4, "disagree": 0}, "on_each_pair's_order": {"agree": 6, "disagree": 0}}, "r²SCAN against r²SCAN+rVV10": {"on_each_member's_sign": {"agree": 4, "disagree": 0}, "on_each_pair's_order": {"agree": 6, "disagree": 0}, "mean_difference": 13.9, "mean_absolute_difference_as_percent_of_the_mean_size": 9.1, "mean_absolute_difference_in_changes_between_members_as_percent_of_their_mean_size": 2.7}, "PBEsol against r²SCAN+rVV10": {"on_each_member's_sign": {"agree": 4, "disagree": 0}, "on_each_pair's_order": {"agree": 6, "disagree": 0}, "mean_difference": 3.83, "mean_absolute_difference_as_percent_of_the_mean_size": 2.5, "mean_absolute_difference_in_changes_between_members_as_percent_of_their_mean_size": 7.4}, "LDA against r²SCAN+rVV10": {"on_each_member's_sign": {"agree": 4, "disagree": 0}, "on_each_pair's_order": {"agree": 6, "disagree": 0}, "mean_difference": -0.375, "mean_absolute_difference_as_percent_of_the_mean_size": 0.5, "mean_absolute_difference_in_changes_between_members_as_percent_of_their_mean_size": 8.0}, "HSE06 against r²SCAN+rVV10": {"on_each_member's_sign": {"agree": 4, "disagree": 0}, "on_each_pair's_order": {"agree": 6, "disagree": 0}, "mean_difference": 33.2, "mean_absolute_difference_as_percent_of_the_mean_size": 21.7, "mean_absolute_difference_in_changes_between_members_as_percent_of_their_mean_size": 5.9}}}, {"quantity": "the barrier on the lowest free path found, in meV per formula unit", "methods_and_checks": ["DFT, from structures that the learned potential PET-MAD proposed. Each semilocal functional has its own relaxations, and any other method is a single point on those of r²SCAN+rVV10. A barrier is its top over the starting state, so it leaves out the larger climb from any lower structure on the way. On a free path the rows of atoms needn't reverse in step, so its barrier depends on the cell's size. The main method is r²SCAN+rVV10. The other methods have only the saddle that is highest in the main one. Barriers have no measured values. The nearest checks against measurements follow, for r²SCAN+rVV10. The steepest slope of a uniform reversal's energy against its polarisation, on the route where it's least, against the coercive fields along c of (111) HfO2 films with Ce, Y or Zr: 7.7 times as large on 5 values (mark 50%). This missed our marks. Films switch by nuclei and moving walls."], "members": [{"member": "n = 0 (Hf32O64)", "r²SCAN+rVV10": 60.9, "r²SCAN": 65.4, "PBEsol": 60.0, "LDA": 59.7}, {"member": "n = 8 (Hf24Zr8O64)", "r²SCAN+rVV10": 59.1, "r²SCAN": 63.7, "PBEsol": 58.3, "LDA": 58.0}, {"member": "n = 16 (Hf16Zr16O64)", "r²SCAN+rVV10": 56.7, "r²SCAN": 61.4, "PBEsol": 56.4, "LDA": 56.0}, {"member": "n = 24 (Zr24Hf8O64)", "note": "Its rows are in step at its top.", "r²SCAN+rVV10": 51.0, "r²SCAN": 50.1, "PBEsol": 49.4, "LDA": 46.1, "HSE06": 50.0}]}, {"quantity": "the polarisation that reverses by the tetragonal structure, in μC/cm²", "methods_and_checks": ["DFT, from structures that the learned potential PET-MAD proposed. Each semilocal functional has its own relaxations, and any other method is a single point on those of r²SCAN+rVV10. The nearest checks against measurements follow, for r²SCAN+rVV10. The polarisation by the tetragonal route, against spontaneous ones inferred from Y-doped HfO2 films: 12% off on 3 values (mark 20%). This met our marks. That polarisation, against √3 times the remanent one of (111) HfO2 films with Ce, Y or Zr: 2.1 times as large on 5 values (mark 20%); the changes are 46% off; 2 of 2 go the right way. This missed our marks. A remanent value counts only the part of a film that is polar and switches."], "members": [{"member": "n = 0 (Hf32O64)", "r²SCAN+rVV10": 53.9, "r²SCAN": 52.2, "PBEsol": 54.4, "LDA": 56.9}, {"member": "n = 8 (Hf24Zr8O64)", "r²SCAN+rVV10": 53.8, "r²SCAN": 52.1, "PBEsol": 54.4, "LDA": 56.7}, {"member": "n = 16 (Hf16Zr16O64)", "r²SCAN+rVV10": 53.7, "r²SCAN": 51.9, "PBEsol": 54.4, "LDA": 56.6}, {"member": "n = 24 (Zr24Hf8O64)", "r²SCAN+rVV10": 53.7, "r²SCAN": 51.8, "PBEsol": 54.4, "LDA": 56.5}], "agreement": {"margin": 0.3, "all methods": {"on_each_member's_sign": {"agree": 4, "disagree": 0}, "on_each_pair's_order": {"agree": 0, "disagree": 0, "too_close_to_tell": 6}}, "r²SCAN against r²SCAN+rVV10": {"on_each_member's_sign": {"agree": 4, "disagree": 0}, "on_each_pair's_order": {"agree": 0, "disagree": 0, "too_close_to_tell": 6}, "mean_difference": -1.78, "mean_absolute_difference_as_percent_of_the_mean_size": 3.3, "mean_absolute_difference_in_changes_between_members_as_percent_of_their_mean_size": null}, "PBEsol against r²SCAN+rVV10": {"on_each_member's_sign": {"agree": 4, "disagree": 0}, "on_each_pair's_order": {"agree": 0, "disagree": 0, "too_close_to_tell": 6}, "mean_difference": 0.625, "mean_absolute_difference_as_percent_of_the_mean_size": 1.2, "mean_absolute_difference_in_changes_between_members_as_percent_of_their_mean_size": null}, "LDA against r²SCAN+rVV10": {"on_each_member's_sign": {"agree": 4, "disagree": 0}, "on_each_pair's_order": {"agree": 0, "disagree": 0, "too_close_to_tell": 6}, "mean_difference": 2.9, "mean_absolute_difference_as_percent_of_the_mean_size": 5.4, "mean_absolute_difference_in_changes_between_members_as_percent_of_their_mean_size": null}}}, {"quantity": "the polarisation that reverses across the cation planes, in μC/cm²", "methods_and_checks": ["DFT, from structures that the learned potential PET-MAD proposed. Each semilocal functional has its own relaxations, and any other method is a single point on those of r²SCAN+rVV10. The nearest checks against measurements follow, for r²SCAN+rVV10. The polarisation by the tetragonal route, against spontaneous ones inferred from Y-doped HfO2 films: 12% off on 3 values (mark 20%). This met our marks. That polarisation, against √3 times the remanent one of (111) HfO2 films with Ce, Y or Zr: 2.1 times as large on 5 values (mark 20%); the changes are 46% off; 2 of 2 go the right way. This missed our marks. A remanent value counts only the part of a film that is polar and switches."], "members": [{"member": "n = 0 (Hf32O64)", "r²SCAN": 69.3, "PBEsol": 67.7, "LDA": 67.4}, {"member": "n = 8 (Hf24Zr8O64)", "r²SCAN+rVV10": 67.8, "r²SCAN": 68.9, "PBEsol": 67.4, "LDA": 67.1}, {"member": "n = 16 (Hf16Zr16O64)", "r²SCAN+rVV10": 67.4, "r²SCAN": 68.5, "PBEsol": 67.0, "LDA": 66.8}, {"member": "n = 24 (Zr24Hf8O64)", "r²SCAN+rVV10": 66.9, "PBEsol": 66.6, "LDA": 66.4}]}]}